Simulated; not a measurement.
{"formula": "Y2IrZn", "space_group": "P2_1/m", "property": "orbital make-up of the electronic states", "method": {"name": "r²SCAN, with Löwdin's projections of the states", "program": "our DFT code", "known_error": "In our tests on 61 crystals, our DFT code and VASP agreed within 0.05 eV on a centre and 1 point on a share nine times in ten, but another choice of orbitals often changes a share by 10 to 60% of itself, and typically moves a centre by 0.1 eV, or by 0.3 for an early metal's d and 0.7 for a metal's p."}, "notes": ["Our DFT code projects the states on free atoms' orbitals, made orthogonal by Löwdin's method, and our own script averages over energy, so counts and shares are approximate.", "A shell's centre is the mean energy of the middle 80% of its filled states, over all its element's atoms, and its marks are the means around their 10% and 90% points. Its count includes its share of the bonds, so a formally empty shell has one too.", "In our tests against measurement (in arXiv:1505.05245 and arXiv:2007.11150), r²SCAN put the d states of Zn and Cd 1.6 to 3.2 eV too high.", "Energies are from the Fermi level, and states are counted down to −12 eV, or −17 for Y 4d and Zn 3d. A shell may have gaps between its marks, so its centre is a mean and needn't be a level. Weight in a distant band can pull a mark far out, and the centre too.", "Densities of states are of both spins, and are converged to about 5%, except beside narrow peaks and in dips. Those at the Fermi level are averaged over about 0.1 eV, so beside a steep edge they take in its tail.", "The rest of the states lies in shells that aren't named, such as most elements' outer s, or in no orbital, as between the atoms. Most metals' empty p shells aren't projected on, so their neighbours' counts and shares take in part of that weight.", "The d shell of Y is wide enough to take in part of the neighbours' states, so its weight in the filled states and at the Fermi level can be too high.", "These states are calculated without spin–orbit coupling, which would split Ir 5d."], "caution": "The crystal's structure or ground state is in some doubt; see the notes after the results.", "values": {"filled_shells": {"Y 4d": {"electrons_per_atom": 2.2, "centre_eV": -2.13, "lower_mark_eV": -4.6, "upper_mark_eV": -0.3}, "Ir 5d": {"electrons_per_atom": 8.2, "centre_eV": -2.55, "lower_mark_eV": -3.4, "upper_mark_eV": -1.6}, "Zn 3d": {"electrons_per_atom": 9.9, "centre_eV": -7.51, "lower_mark_eV": -7.6, "upper_mark_eV": -7.5}}, "states_at_the_fermi_level_per_eV_per_atom": 0.73, "mean_states_per_eV_per_atom_in_ranges_from_the_fermi_level": {"−1.5 to 0 eV": 0.5, "−0.3 to 0 eV": 0.66, "0 to 0.3 eV": 0.78, "0 to 1.5 eV": 0.78}, "shares_at_the_fermi_level_percent": {"Y 4d": 65, "Ir 5d": 9, "the rest": 26}, "states_at_the_fermi_level_per_eV_per_atom_of_its_element": {"Y 4d": 0.95, "Ir 5d": 0.26, "Zn 3d": 0.009}}, "structure": {"cell": {"a": 5.668, "b": 4.338, "c": 7.774, "beta": 111.33}, "sites": [["Y", "2e", 0.2112, 0.25, 0.4387], ["Y", "2e", 0.23, 0.25, 0.9202], ["Ir", "2e", 0.6401, 0.25, 0.2828], ["Zn", "2e", 0.6538, 0.25, 0.7858]], "relaxed_in": "r²SCAN", "starting_structure": "a calculated one from the Alexandria database"}, "ground_state": {"method": "r²SCAN", "program": "our DFT code", "energy_above_hull_meV_per_atom": 9, "magnetic_order": "none"}, "notes_on_the_results": {"notes": ["Within 1.5 eV of the Fermi level the density of states, per eV and atom and averaged over about 0.1 eV, is highest (0.95) at +0.50 eV. Within 1.5 eV of the Fermi level it is lowest (0.32) at −1.00 eV.", "The remaining notes are on the crystal's structure and ground state.", "Learned potentials relaxed some other structures of this formula and put them higher, and DFT didn't calculate them, so one may still be lower."]}, "run_times": {"this_property": ["Our DFT code, r²SCAN single point with density of states (8 atoms, 280 k-points, 1,755-point k-mesh for the density of states): 32 s on 16 vCPUs (AMD EPYC)."]}}